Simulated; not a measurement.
{"material": "amorphous Sn₃₈In₃₅Ga₂₇ oxide", "nominal_atomic_percent": {"Ga": 10.04, "In": 13.01, "O": 62.83, "Sn": 14.13}, "how_its_cells_were_made": "The learned potential PET-MAD-S 1.6 cooled 6 melts of about 100 atoms (starting temperature 3600 to 4100 K) at 79 to 91 K/ps, with its pressure corrected to DFT's, to 45% of their starting temperature, and then to 300 K in a few ps. VASP, in r²SCAN+rVV10 without spin, then relaxed each glass's atoms and volume at 0 K. Springs kept the hot anions from pairing. So fast a quench leaves more disorder than a real glass has, and the composition may really crystallise or unmix.", "cell": "Number 5 of 6. One cell's values scatter about the glass's.", "atoms_in_the_cell": {"Ga": 10, "In": 12, "O": 61, "Sn": 14}, "structure": {"method": "A learned potential's quench, last relaxed in r²SCAN+rVV10 by our DFT code.", "cubic_cell_side_angstrom": 10.616, "positions_angstrom": {"Ga": [[3.88, 9.98, 8.88], [0.52, 2.32, 2.2], [6.65, 9.7, 7.38], [1.18, 5.35, 3.26], [8.91, 8.73, 4.75], [9.22, 0.89, 6.51], [6.51, 9.48, 10.49], [5.88, 5.43, 8.48], [3.1, 8.04, 3.83], [5.62, 1.32, 2.09]], "In": [[8.01, 6.89, 6.81], [3.47, 2.47, 0.21], [6.42, 1.82, 8.49], [1.27, 10.54, 4.28], [1.22, 1.4, 8.59], [4.17, 10.56, 5.7], [0.47, 3.4, 5.45], [0.7, 6.01, 7.67], [5.39, 5.46, 4.75], [6.78, 2.43, 5.33], [3.0, 6.54, 10.26], [3.96, 7.34, 6.8]], "O": [[2.57, 10.56, 7.65], [9.72, 3.36, 1.48], [8.03, 2.51, 7.1], [8.16, 10.51, 10.5], [9.96, 4.65, 6.93], [10.2, 4.64, 3.97], [5.88, 0.84, 6.64], [4.16, 7.75, 2.16], [2.37, 9.62, 2.8], [0.21, 1.79, 6.75], [5.39, 3.61, 8.26], [10.19, 0.78, 1.43], [7.71, 9.46, 3.44], [5.42, 10.14, 1.48], [5.56, 2.6, 0.65], [3.97, 5.79, 8.35], [2.29, 9.09, 5.47], [3.61, 6.57, 4.92], [3.04, 0.32, 10.37], [4.79, 9.17, 7.3], [10.25, 9.9, 5.8], [1.49, 5.28, 9.42], [2.08, 7.58, 7.78], [9.33, 5.24, 9.99], [1.93, 4.56, 6.55], [6.29, 5.78, 10.28], [10.23, 9.33, 3.26], [4.81, 4.32, 3.05], [7.52, 8.76, 6.06], [8.38, 1.1, 4.87], [10.29, 2.67, 9.46], [0.11, 1.62, 3.83], [9.22, 6.77, 2.23], [7.25, 8.47, 8.9], [2.78, 1.33, 5.01], [3.65, 1.66, 2.18], [4.14, 8.46, 10.0], [9.97, 7.81, 7.72], [7.68, 5.38, 8.08], [4.52, 3.59, 5.66], [7.46, 4.99, 1.82], [5.64, 0.06, 9.27], [1.79, 8.17, 0.53], [5.86, 6.36, 6.71], [4.74, 9.1, 4.33], [9.59, 7.96, 0.08], [6.66, 6.79, 3.71], [0.27, 10.14, 8.79], [5.48, 1.61, 3.95], [2.89, 2.6, 8.76], [7.29, 4.39, 4.83], [7.58, 1.5, 2.05], [3.78, 4.75, 0.41], [8.3, 0.03, 7.86], [1.56, 2.87, 0.82], [1.91, 3.7, 3.68], [1.38, 7.17, 3.49], [7.68, 2.88, 9.76], [9.14, 6.92, 5.03], [6.89, 8.06, 1.03], [0.99, 5.73, 1.46]], "Sn": [[0.29, 7.82, 1.82], [6.01, 8.48, 2.86], [5.6, 4.56, 1.2], [8.78, 1.82, 0.4], [1.04, 9.16, 7.14], [8.1, 6.5, 0.48], [9.15, 9.23, 9.18], [3.36, 9.41, 1.09], [0.35, 4.36, 0.16], [8.4, 5.57, 3.64], [3.72, 2.76, 3.88], [8.94, 0.4, 3.06], [8.88, 3.84, 8.39], [3.56, 3.94, 7.46]]}}, "density": {"method": "The volume that VASP's r²SCAN+rVV10 gave after the learned potential's quench.", "known_error": "It was 4% from the measured density (root mean square) in 45 oxide glasses and dense films.", "g_per_cm3": 6.54}, "thermal_conductivity": {"method": "Calculated by the harmonic theory of Allen and Feldman, in r²SCAN+rVV10 without spin, by our plane-wave PAW DFT code. That relaxed the cell's atoms again at its volume, to 0.003 eV/Å, and found its force constants by perturbation theory, at 500 eV and Γ. They were interpolated to 4×4×4 wavevectors, with the long-ranged forces of the Born charges. A mode's diffusivity sums its couplings to the others by the heat flux, and we gave that sum's delta function a Gaussian's standard deviation of 1.1 meV, which is four spacings of the lower half of the modes. The modes have Bose–Einstein statistics, and the structure is frozen at every temperature. Anharmonicity, the long free paths of sound waves, any electrons' heat and a film's interfaces are left out.", "known_error": "It usually reads low, and it failed its check on films. For about 55 bulk oxide glasses at room temperature, it gave a median 0.8 of the measured value, and 0.65 to 1.1 for eight in ten. About a quarter of those were measured as diffusivities, which we multiplied by our own heat capacities. For 19 oxide and nitride films the median was 0.8 too, but that range was 0.5 to 1.6, and it predicted the changes between one laboratory's films no better than assuming none. In–Zn and In–Ga–Zn oxides read 0.45 to 0.75, and no oxide of Hf or Zr could be checked. Other temperatures are nearly unchecked, and the cold values can be much lower still, as Si₃N₄'s was at 100 K.", "at_300_k_w_per_m_k": 0.84, "along_x_y_and_z_at_300_k_w_per_m_k": [0.892, 0.802, 0.826], "by_temperature_w_per_m_k": {"100 K": 0.441, "150 K": 0.597, "200 K": 0.708, "250 K": 0.786, "300 K": 0.84, "400 K": 0.906, "500 K": 0.942, "600 K": 0.964}}, "dielectric_response": {"method": "Perturbation theory in r²SCAN+rVV10 by our DFT code, on a shifted 2×2×2 mesh, with the ions' part from the harmonic modes at Γ. One soft mode can dominate that part in a cell.", "known_error": "These weren't themselves checked against measurements. In 356 oxide cells both constants were a median 2% above those of a method in VASP, whose static constant erred by about 25% against measured oxides. That one was 1.6 to 1.8 times too high for five of nine films with much La or Zr, and only 0.4 to 0.6 of the four highest measured constants, those of Nb₂O₅, SrTa₂O₆, LaLuO₃ and a bismuth borate.", "electronic_dielectric_constant": 4.21, "static_dielectric_constant": 14.9, "mean_born_charges_e": {"Ga": 3.05, "In": 3.37, "O": -2.1, "Sn": 4.06}}, "run_times": ["r²SCAN+rVV10 relaxation, perturbation theory with a field and Allen–Feldman sums in our DFT code (97 atoms): 524 s on 16 vCPUs (AMD EPYC)."]}